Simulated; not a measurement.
{"formula": "PbO2", "space_group": "Pa-3", "property": "Seebeck coefficient against doping and temperature", "of": {"carriers": "holes"}, "method": {"name": "Boltzmann equation at a constant relaxation time, on HSE06's bands with spin–orbit coupling, as our own script fitted them to its levels and r²SCAN's", "program": "The DFT code and BoltzTraP2 26.3.1", "known_error": "In our tests on five undoped semimetals at 300 K, it had the wrong sign in two, and missed the measured coefficients by 8 to 79 μV/K, while it gave another, Fe₂VAl, a false gap of about 1 eV. In later tests with the DFT code on ScAs and WSi₂, whose bands overlap by over 1 eV, it had the right signs, and missed their small coefficients by up to 7 μV/K. Our only test on a doped crystal whose bands overlap by over 0.1 eV in r²SCAN was Cu₃SbSe₄, which is really a semiconductor, and there it missed measured coefficients by up to 370 μV/K."}, "notes": ["BoltzTraP2 interpolated the bands from 187 k-points that symmetry leaves distinct, and misses further points near the edges by about 6 meV.", "Each mass is that of one parabolic band with as many holes and the same conductivity or Seebeck coefficient. Those are of the holes alone, and count the undoped crystal's own among them.", "While one sign of carrier conducts, the coefficient depends on how the relaxation time changes with energy, and not on its length. The second set of values has scattering in proportion to the density of states, which in doped crystals missed measurements by more, nearly always falling short, and sometimes had the wrong sign. Among undoped semimetals it had the measured sign in CoSi, NbP, NbAs, TaAs and ScAs, but on r²SCAN's bands not in Fe₂VAl.", "Doping only moves the Fermi level in the static crystal's bands, which is crude at 10²¹ per cm³. Phonon drag and polarons are left out, and whether the crystal can be so doped or so heated isn't calculated."], "caution": "Some of these results are doubtful; see the notes after them.", "values": {"net_doping_per_cm3": [1e+18, 1e+19, 1e+20, 1e+21], "seebeck_coefficient_microvolt_per_K": {"300 K": [1, 16, 126, 164], "600 K": [-20, -13, 52, 181], "900 K": [-38, -35, -1, 156]}, "seebeck_coefficient_with_scattering_by_density_of_states_microvolt_per_K": {"300 K": [-24, -29, -64, -180], "600 K": [-21, -22, -33, -102], "900 K": [-31, -31, -35, -74]}, "conductivity_over_relaxation_time_1e18_per_ohm_m_s": {"300 K": [4.2, 4.1, 4.8, 19], "600 K": [7.3, 7.2, 6.9, 16], "900 K": [11, 11, 10, 15]}, "undoped_seebeck_coefficient_microvolt_per_K": {"300 K": 0, "600 K": -21, "900 K": -38}, "undoped_seebeck_coefficient_with_scattering_by_density_of_states_microvolt_per_K": {"300 K": -23, "600 K": -21, "900 K": -31}, "undoped_conductivity_over_relaxation_time_1e18_per_ohm_m_s": {"300 K": 4.2, "600 K": 7.4, "900 K": 11}, "undoped_carriers_of_each_sign_per_cm3": {"300 K": 1.7e+19, "600 K": 3.7e+19, "900 K": 6.6e+19}, "fermi_level_below_the_valence_band_top_eV": {"300 K": [-0.1, -0.09, -0.05, 0.01], "600 K": [-0.21, -0.21, -0.15, -0.04], "900 K": [-0.32, -0.32, -0.26, -0.11]}, "conductivity_mass_in_electron_masses": {"300 K": [1.4, 1.4, 1.4, 1.6], "600 K": [2.0, 2.0, 2.0, 2.1], "900 K": [2.6, 2.6, 2.6, 2.7]}, "seebeck_mass_in_electron_masses": {"300 K": [8.5, 8.5, 8.5, 8.1], "600 K": [6.8, 6.8, 6.8, 6.5], "900 K": [5.9, 5.9, 5.9, 5.8]}, "highest_power_factor_over_relaxation_time_1e10_W_per_m_K2_s": {"300 K": 51, "600 K": 52, "900 K": 36}, "doping_at_that_power_factor_per_cm3": {"300 K": 1e+21, "600 K": 1e+21, "900 K": 1e+21}, "seebeck_coefficient_at_that_power_factor_microvolt_per_K": {"300 K": 164, "600 K": 181, "900 K": 156}, "overlap_of_these_bands_eV": 0.03}, "structure": {"cell": {"a": 5.367}, "sites": [["Pb", "4a", 0, 0, 0], ["O", "8c", 0.3369, 0.3369, 0.3369]], "relaxed_in": "r²SCAN", "starting_structure": "a calculated one from the Materials Cloud three-dimensional crystals database, as copied in the data set Massive Atomic Diversity"}, "ground_state": {"method": "r²SCAN", "program": "dft", "energy_above_hull_meV_per_atom": 35, "magnetic_order": "none"}, "notes_on_the_results": {"notes": ["The bands are r²SCAN's, corrected by a fit to HSE06's own levels at 64 k-points. Near the edges the fit misses a point that is left out of it by about 26 meV, on average.", "The bands have an overlap of 0.03 eV, against an overlap of 0.12 eV in r²SCAN with spin–orbit coupling. A narrow gap or an overlap can change much with the method, and these results with it. HSE06 was made self-consistent on a thin k-mesh, which can widen a narrow gap by about 0.05 eV.", "Within 0.3 eV of their top, the valence bands have maxima at a point near k = (0.28, 0, 0.14) (6 valleys), at a point near k = (0.5, 0, 0.15) (6 valleys, 0.01 eV lower), at a point near k = (0.21, 0.18, 0.1) (24 valleys, 0.24 eV lower) and at a point near k = (0.43, 0.06, 0) (6 valleys, 0.27 eV lower). Here k is in the reciprocal axes of the conventional cell. Near the valence band's top the fit misses one of HSE06's own levels by 113 meV, so a valley there may be only the fit's, and the holes' masses and coefficients may be well off. Valleys with a barrier of under 15 meV between them count as one.", "If the real crystal has a gap, even HSE06 may leave it too narrow or closed, since the structure was relaxed without one, which can move the bonds that set it.", "The undoped crystal's own electrons and holes change the coefficient by 10 μV/K or more up to 10²¹ per cm³ at 300 K, up to 10²¹ at 600 K and up to 10²¹ at 900 K, and the second set's often at heavier doping and lower temperature too. Those values, of which some even have their sign reversed, hang on the overlap, and on giving electrons and holes the same relaxation time.", "The undoped values hang on the overlap, and the coefficient above all on the assumption that electrons and holes have the same relaxation time.", "The highest power factor is sought among the dopings of 10¹⁷ to 10²¹ per cm³ that give the coefficient the carriers' own sign, and leave the Fermi level within 0.5 eV of the overlap. At 300, 600 and 900 K it is still rising at one of those limits.", "The remaining notes are on the crystal's structure and ground state.", "The crystal lies 35 meV per atom above another structure of this formula, a measured one (COD 9014175) in space group P4_2/mnm.", "The ground state's bands, in r²SCAN, touch or overlap only slightly, and that functional can close a real gap."]}, "run_times": {"this_property": ["r²SCAN+SOC single point with band energies, 7 runs (12 atoms, 432 k-points): from 9 s (bands at 14 k-points) to 27 s (bands at 111 k-points) on 16 vCPUs (AMD EPYC), summing to 1.7 min.", "Gaussian-process model of a hybrid's correction to the bands, 5 runs: 1 to 3 s each on 4 vCPUs (AMD EPYC), summing to 9 s.", "HSE06+SOC single point with band energies, 4 runs (12 atoms, 3×3×3 k-mesh, light settings): from 4.9 min (bands at 14 k-points) to 6.1 min (bands at 18 k-points) on 16 vCPUs (AMD EPYC), summing to 23 min.", "BoltzTraP2, band interpolation and Boltzmann transport (12 atoms, 11 bands, 187 irreducible k-points): 13 s on 4 vCPUs (AMD EPYC).", "BoltzTraP2, band interpolation and search for valleys (12 atoms, 11 bands, 187 irreducible k-points): 11 s on 4 vCPUs (AMD EPYC).", "Together these used 6.5 vCPU-hours."]}}